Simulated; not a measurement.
{"formula": "InAlAs2", "space_group": "P-4m2", "property": "point defect", "of": {"defect": "Gd on In's site"}, "method": {"name": "r²SCAN+rVV10 supercell at one k-point, searched from several starting structures in PBEsol, corrected for its size, and set against HSE06's band edges, with the 4f electrons of Gd held in the core, as many as Gd³⁺ has, but put in the valence for a final correction to the energy", "program": "VASP 6.6.1, with our DFT code for the band edges and the permittivity, and pydefect 0.10.1 for the correction", "known_error": "This sort of defect wasn't checked systematically, but donors' levels deeper than 0.1 eV were 0.4 eV from measured ones on average, and anion vacancies' 0.6 eV; any level at which the 4f shell of Gd gains or loses an electron is missing, and so is any charge that needs one; formation energies were 0.5 eV off for Schottky and Frenkel pairs, nearly all in halides, and a like calculation of neutral oxygen vacancies was 0.8 eV off. The correction for Gd's 4f electrons hasn't been checked against measurement."}, "notes": ["Charges from +2 to −2 were calculated, in a supercell of 48 atoms whose images lie 11.0 Å apart. There, at one mean-value k-point, away from Γ, VASP relaxed 14 defect structures with PBEsol, and then, with r²SCAN+rVV10, the best at each charge that the defect held. A relaxation stops, often at its first step in the second functional, once it is predicted to gain under 4 meV more in the first or 8 meV in the second, and that gain is counted. One that runs out of steps may have up to 50 meV left. The size correction (after Kumagai and Oba) uses a static permittivity of 12.1 to 12.3 by axis.", "An electron that might trap itself beside it wasn't sought. Only the nearest neighbours are listed, so longer bonds may be left out.", "The remaining notes are on the crystal's structure and ground state.", "The gap in r²SCAN+rVV10 is typically 20 to 30% too narrow, by our tests."], "caution": "The crystal's structure or ground state is in some doubt; see the notes after the results.", "structure": {"cell": {"a": 4.144, "c": 5.875}, "sites": [["In", "1a", 0, 0, 0], ["Al", "1c", 0.5, 0.5, 0.5], ["As", "2g", 0, 0.5, 0.2714]], "relaxed_in": "r²SCAN+rVV10", "starting_structure": "a calculated one, made by putting other elements into a structure from the Materials Project or the Crystallography Open Database and relaxing it with the learned potential PET-OMat"}, "values": {"host_band_gap_eV": 1.53, "stable_charges": [0], "transition_levels": [], "formation_energy_with_fermi_level_at_valence_band_top_eV": {"0": 1.95}, "formation_energy_with_fermi_level_in_mid_gap_eV": 1.95, "growth_for_these_energies": {"favours_the_defect": "most", "chemical_potentials_from_elements_at_0_K_eV": {"Gd": -2.8, "In": 0.0}, "in_equilibrium_with": ["the phases into which the crystal would decompose, in its place", "solid InAs from the Materials Project", "solid GdAs from the Materials Project"]}}, "ground_state": {"method": "r²SCAN+rVV10", "program": "our DFT code", "energy_above_hull_meV_per_atom": 12, "magnetic_order": "none"}, "notes_on_the_results": {"notes": ["Aligned by the mean electrostatic potential, HSE06's valence-band top lies 0.19 eV below r²SCAN+rVV10's, and its conduction-band bottom 0.11 eV above r²SCAN+rVV10's, whose gap is 1.24 eV with the supercell's settings. Unless it is said below, a deep level stays put while those edges move, so its depth changes by that edge's shift.", "The defect is neutral at every Fermi level, with no level in the gap.", "At a charge of 0, it has 4 As at 2.76 Å, where In had 4 As at 2.61 Å.", "These energies put the crystal 12 meV per atom above its competing phases of other formulas, which is within the functional's error, so it is taken as level with them, which narrows the chemical potentials' range or fixes them.", "The 4f electrons of Gd are held in the core, so any band edge, level or trapping that they would bring is left out. But the competing phases have those electrons in the valence. So VASP repeated the finished supercell that way at a charge of 0, with the atoms held and seven more unpaired electrons, and likewise the ferromagnetic metal. That moved the formation energy by +0.21 eV at 0, which the energies here include.", "The remaining notes are on the crystal's structure and ground state.", "Another structure of this formula, one from Alexandria in space group I-42d, lies 12 meV per atom below the crystal."]}, "run_times": {"this_property": ["Our DFT code, r²SCAN single point, 2 runs (4 atoms): 4 s (96 k-points) and 5 s (392 k-points) on 4 vCPUs (AMD EPYC).", "Our DFT code, r²SCAN single point with band energies, 3 runs (4 atoms): from 3 s (96 k-points, bands at 14 k-points) to 5 s (96 k-points, bands at 78 k-points) on 4 vCPUs (AMD EPYC), summing to 12 s.", "Our DFT code, HSE06 single point with band energies (4 atoms, 245 k-points, bands at 4 k-points): 38 s on 16 vCPUs (AMD EPYC).", "Our DFT code, r²SCAN DFPT Γ-point phonons, permittivity and Born charges with their ground state (4 atoms, 216 k-points, 1,000-point k-mesh for the density and further k-points of its own for the field's response): 79 s on 4 vCPUs (Intel Xeon 6975P-C).", "pydefect, finite-size charge corrections, 11 runs: 2 to 3 s each on 4 vCPUs (AMD EPYC), summing to 32 s.", "Its runs, timed or not, include those on the perfect crystal, and any on an element, but not those behind its hull of competing phases."]}}